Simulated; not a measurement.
{"formula": "PdAg2Au3", "space_group": "Fddd", "property": "electric field gradients and quadrupole couplings", "method": {"name": "r²SCAN", "program": "our DFT code", "known_error": "These runs use's own PAW data, which differ from the ground state's."}, "notes": ["The gradients are for atoms at rest. Vzz is the tensor's principal value of largest size. A coupling is the size of eQVzz/h, for the isotope's tabulated quadrupole moment Q (Stone, IAEA, INDC(NDS)-0833, 2021). A site's number counts its element's sites in the structure's order.", "Spin–orbit coupling is left out, which can move the gradients at and beside Au. In our tests it moved some heavy elements' by next to nothing, and Bi's in Bi₂Se₃ by over half.", "The remaining notes are on the crystal's structure and ground state.", "The crystal's relaxation began in space group C2/c with 12 atoms in the primitive cell, and ended within 0.03 Å of the higher symmetry of space group Fddd."], "caution": "Some of these results are doubtful; see the notes after them.", "values": {"sites": {"Pd": {"Vzz_1e21_V_per_m2": -1.16, "asymmetry": 0.99, "isotope": "105Pd", "quadrupole_coupling_size_MHz": 18.6, "highest_NQR_line_MHz": 4.91}, "Ag": {"Vzz_1e21_V_per_m2": 0.96, "asymmetry": 0.36}, "Au1": {"Vzz_1e21_V_per_m2": -3.56, "asymmetry": 0.51, "Vzz_axis": "along a (towards a neighbouring Pd)", "isotope": "197Au", "quadrupole_coupling_size_MHz": 47.1, "highest_NQR_line_MHz": 24.5}, "Au2": {"Vzz_1e21_V_per_m2": 2.96, "asymmetry": 0.83, "Vzz_axis": "towards a neighbouring Ag", "isotope": "197Au", "quadrupole_coupling_size_MHz": 39.2, "highest_NQR_line_MHz": 21.7}}}, "structure": {"origin_choice": 2, "cell": {"a": 5.764, "b": 8.17, "c": 17.276}, "sites": [["Pd", "8a", 0.125, 0.125, 0.125], ["Ag", "16g", 0.125, 0.125, 0.2919], ["Au", "8b", 0.125, 0.125, 0.625], ["Au", "16g", 0.125, 0.125, 0.4577]], "relaxed_in": "r²SCAN", "starting_structure": "a calculated one from the Alexandria database"}, "ground_state": {"method": "r²SCAN", "program": "our DFT code", "energy_above_hull_meV_per_atom": 15, "magnetic_order": "none"}, "notes_on_the_results": {"notes": ["At Au2, a coarser mesh of k-points changes the gradient by 10%.", "By Löwdin's projections in our DFT code, Au1's d orbitals hold 9.77 electrons, and dxy + dx²−y² − (dxz + dyz)/2 − dz² is 0.00, with z along the axis of Vzz; Au2's d orbitals hold 9.78 electrons, and dxy + dx²−y² − (dxz + dyz)/2 − dz² is −0.01, with z along the axis of Vzz. These counts move charge from anions to cations, so they compare only between sites with like neighbours, and to about 0.03 electron. A positive imbalance makes Vzz more positive, but uneven p orbitals, which aren't counted, often outweigh it.", "The gradient at Pd is what is left of large parts that cancel. In our repeats of gradients over 0.3 × 10²¹ V/m² that passed our other checks, our DFT code's and VASP's sizes differed by over a quarter at 3 of 36 sites of Pd.", "The gradient at Au1 and Au2 is less sure than the known error says. Those of linear gold(I) were 11 to 38% too small, and those of square-planar gold(III) up to 1.9 mm/s off, most of all where the measured one is near zero.", "At Pd and Ag, a coarser mesh of k-points may change the gradient by up to a quarter, or by 0.04 × 10²¹ V/m² where it is small.", "Where the asymmetry is near 1, Vzz's sign and axis say little.", "The remaining notes are on the crystal's structure and ground state.", "Another structure of this formula, one from Alexandria in space group P2_1/m, lies 12 meV per atom below the crystal."]}, "run_times": {"this_property": ["Our DFT code, r²SCAN single point with electric field gradients (12 atoms, 1,183 k-points): 58 s on 16 vCPUs (Intel Xeon).", "Our DFT code, r²SCAN single point with electric field gradients on a coarser k-mesh as a check (12 atoms, 432 k-points): 54 s on 4 vCPUs (Intel Xeon).", "Our DFT code, r²SCAN single point (12 atoms, 432 k-points): 39 s on 16 vCPUs (Intel Xeon).", "Together these used 29 vCPU-minutes."]}}